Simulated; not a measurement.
{"series": "Knocking In, kicked with one shared ligand, off a rearranged form of amorphous InGaZnO₄ with OH, along the normal, after a modification (8 in the cell, or 6.9 per nm²)", "what_changes": "the modifier, and with it the site", "about": "These values are gathered from the members' own records, and the series may have further members that aren't given here. A pair of members is compared in the methods that have both. The methods disagree on it if two put it in opposite orders, each by more than any stated margin, and it's otherwise too close to tell if one is within that margin. Signs are counted likewise. A percentage is null where the mean size is within the margin. Agreement between methods doesn't show that they're right.", "quantities": [{"quantity": "the least kick that takes it off, in eV", "methods_and_checks": ["Molecular dynamics in r²SCAN in VASP, on few k-points, with each threshold found to within 3%. Where surfaces are compared, each has one site, chosen for its few bonds to the host, and beside a foreign atom if any is. It needn't be the easiest site. A group's atoms all get the same velocity, and the threshold for a recoil of just one of them could be quite different. A sample was searched again in other functionals. Three thresholds in r²SCAN were checked against electron-beam damage. A threshold's largest part is the energy to free an atom, which was checked by 24 elements' cohesive energies, without zero-point or spin–orbit terms. In r²SCAN those are a mean of 0.36 eV (6%) off, and the differences between elements 0.51 eV (25%), of which 94% have the right sign. The three thresholds meet the marks that were set beforehand, and those differences miss theirs, of 20%. Neither check has a surface of this sort, so it's unchecked."], "members": [{"member": "OH replaced by Cl: InCl from atom 69, with 6 bonds to Cl, O and Zn", "note": "InCl₃ leaves. Its own record lists doubts.", "r²SCAN": 8.04}, {"member": "added HCl: InCl from atom 69, with 6 bonds to O and Zn", "note": "InCl(OH)₂ leaves. It probably has to squeeze past another atom. Its own record lists doubts.", "r²SCAN": 11.0}]}, {"quantity": "the frozen removal energy, in eV", "methods_and_checks": ["In VASP, on few k-points. The energy to take the kicked atoms far away with every atom frozen, theirs and the slab's, as single points on the r²SCAN structure. The slab and the free atoms are each neutral, and each the lowest that a few starting spins led to. The other methods start from r²SCAN's electronic states, and only rVV10 has long-range dispersion. Nothing relaxes, so it's more than a desorption energy. It can't be measured."], "members": [{"member": "OH replaced by Cl: InCl from atom 69, with 6 bonds to Cl, O and Zn", "note": "Its own record lists doubts.", "r²SCAN": 7.13, "r²SCAN+rVV10": 7.56, "PBEsol": 6.87, "RPBE": 5.01, "HSE06": 7.28}, {"member": "added HCl: InCl from atom 69, with 6 bonds to O and Zn", "note": "Its own record lists doubts.", "r²SCAN": 9.23, "r²SCAN+rVV10": 9.66, "PBEsol": 8.83, "RPBE": 6.76, "HSE06": 9.32}], "agreement": {"margin": 0.1, "all methods": {"on_each_member's_sign": {"agree": 2, "disagree": 0}, "on_each_pair's_order": {"agree": 1, "disagree": 0}}, "r²SCAN+rVV10 against r²SCAN": {"on_each_member's_sign": {"agree": 2, "disagree": 0}, "on_each_pair's_order": {"agree": 1, "disagree": 0}, "mean_difference": 0.43, "mean_absolute_difference_as_percent_of_the_mean_size": 5.3, "mean_absolute_difference_in_changes_between_members_as_percent_of_their_mean_size": 0.0}, "PBEsol against r²SCAN": {"on_each_member's_sign": {"agree": 2, "disagree": 0}, "on_each_pair's_order": {"agree": 1, "disagree": 0}, "mean_difference": -0.33, "mean_absolute_difference_as_percent_of_the_mean_size": 4.0, "mean_absolute_difference_in_changes_between_members_as_percent_of_their_mean_size": 6.7}, "RPBE against r²SCAN": {"on_each_member's_sign": {"agree": 2, "disagree": 0}, "on_each_pair's_order": {"agree": 1, "disagree": 0}, "mean_difference": -2.3, "mean_absolute_difference_as_percent_of_the_mean_size": 28.1, "mean_absolute_difference_in_changes_between_members_as_percent_of_their_mean_size": 16.7}, "HSE06 against r²SCAN": {"on_each_member's_sign": {"agree": 2, "disagree": 0}, "on_each_pair's_order": {"agree": 1, "disagree": 0}, "mean_difference": 0.12, "mean_absolute_difference_as_percent_of_the_mean_size": 1.5, "mean_absolute_difference_in_changes_between_members_as_percent_of_their_mean_size": 2.9}}}]}